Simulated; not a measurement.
{"formula": "BiInF4", "space_group": "I4_1/amd", "property": "refractive index and optical absorption", "method": {"name": "r²SCAN with spin–orbit coupling, by independent particles, with the shift that would give HSE06's gap without the coupling, and without excitons, local fields or phonons", "program": "dft", "known_error": "In our tests it missed 15 measured gaps of compounds of Tl, Pb or Bi by 0.4 eV on average, mostly too low, and eight refractive indices were 4% too high."}, "notes": ["Each transition is smeared by 0.1 eV, which limits how well an onset is placed.", "The remaining notes are on the crystal's structure and ground state.", "Without spin–orbit coupling, the gap in r²SCAN of a compound of Pb, Bi or Po can be far wider than the real one, as it is in PbTe and Bi₂Te₃.", "With spin–orbit coupling a gap in r²SCAN is usually too narrow, so it needn't be nearer the real one than the gap without."], "values": {"refractive_index_at_long_wavelengths": 2.01, "electronic_permittivity": 4.04, "refractive_index_at_589_nm": 2.16, "birefringence_at_long_wavelengths": 0.004, "birefringence_at_589_nm": 0.001, "abbe_number": null, "onset_of_direct_absorption_at_1_per_μm_eV": 2.5, "onset_above_band_gap_eV": 0.25, "onset_of_direct_absorption_at_10_per_μm_eV": 2.9, "direct_absorption_at_589_nm_per_μm": 0, "efficiency_of_an_ideal_solar_cell_0.5_μm_thick_by_direct_absorption_percent": 11.0}, "structure": {"origin_choice": 2, "cell": {"a": 6.113, "c": 11.051}, "sites": [["Bi", "4a", 0, 0.75, 0.125], ["In", "4b", 0, 0.25, 0.375], ["F", "16f", 0.2036, 0, 0]], "relaxed_in": "r²SCAN", "starting_structure": "a calculated one from the Alexandria database"}, "ground_state": {"method": "r²SCAN", "program": "dft", "energy_above_hull_meV_per_atom": 205, "magnetic_order": "none"}, "notes_on_the_results": {"notes": ["Every transition is moved up by 0.53 eV, which without the coupling would make the least direct gap 3.06 eV, as in HSE06. The coupling narrows r²SCAN's least direct gap by 0.61 eV, to 1.92 eV, which the shift makes 2.45 eV. It narrows r²SCAN's band gap by 0.73 eV, and the same change turns the 2.98 eV in HSE06 into 2.25 eV.", "Some polarisation reaches 1 per μm at 2.45 eV, and at 2.55 eV all of them do, a spread of 0.10 eV. By axis, it is first reached at 2.55 eV across c and 2.45 eV along c.", "Up to 9 eV, the mean ε₂, smoothed by 0.1 eV, has 5 peaks, of which the lowest in energy and the most prominent are 2.5 at 3.1 eV, 4.2 at 4.5 eV, 5.1 at 5.4 eV and 4.7 at 7.8 eV.", "The mean index rises by 0.2257 from 656 to 486 nm, for an Abbe number of 5.1, which doesn't count, since the crystal absorbs at or near those wavelengths.", "Sunlight (AM1.5G) offers 9.7 mA/cm² above the band gap of 2.25 eV, of which a film 500 nm thick on a mirror, with no reflection at its front, absorbs 6.2 by direct transitions. With only the radiative loss of a perfect absorber with that gap, a film's efficiency would be 11.0%.", "Without the coupling, by the same functional and shift, absorption would reach 1 per μm at 3.15 eV, which is 0.17 eV above its band gap of 2.98 eV; the spread between polarisations would be 0.35 eV; the index at 589 nm would be 2.05; the Abbe number would be 12.5; a film's efficiency would be 3.0%."]}, "run_times": {"this_property": ["r²SCAN single point, 2 runs (12 atoms): 5 s (75 k-points) and 8 s (200 k-points) on 4 vCPUs (AMD EPYC).", "HSE06 single point with band energies (12 atoms, 75 k-points, bands at 4 k-points): 18 s on 16 vCPUs (AMD EPYC).", "r²SCAN+SOC single point with band energies (12 atoms, 75 k-points, with a search for the band edges over many further k-points): 14 s on 16 vCPUs (AMD EPYC).", "r²SCAN+SOC single point with independent-particle optics (12 atoms, 75 k-points, 9,375-point k-mesh for the optics, 196 bands): 8.8 min on 16 vCPUs (AMD EPYC).", "r²SCAN single point with independent-particle optics (12 atoms, 75 k-points, 9,375-point k-mesh for the optics, 98 bands): 67 s on 16 vCPUs (AMD EPYC).", "r²SCAN single point with independent-particle optics (12 atoms, 75 k-points, 98 bands, k·p interpolation between the k-points): 23 s on 4 vCPUs (AMD EPYC).", "Together these used 2.8 vCPU-hours."]}}